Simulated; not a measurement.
{"formula": "ZnFeSnF6", "space_group": "C2", "property": "orbital make-up of the electronic states", "method": {"name": "r²SCAN+U (U = 2.5 eV on Fe), with Löwdin's projections of the states", "program": "our DFT code", "known_error": "In our tests on eleven compounds of Cr to Ni, VASP's U, which acts on other orbitals than our DFT code's, gave the d states 1 to 9 points more of the valence edge, in one made the lowest empty state another band's, and moved the d states' centre up by up to 0.4 eV and the anion's p down by up to 0.6 in the five where those were compared, while another choice of orbitals often changes a share by 10 to 60% of itself."}, "notes": ["Our DFT code projects the states on free atoms' orbitals, made orthogonal by Löwdin's method, and our own script averages over energy, so counts and shares are approximate.", "A shell's centre is the mean energy of the middle 80% of its filled states, over all its element's atoms, and its marks are the means around their 10% and 90% points. Its count includes its share of the bonds, so a formally empty shell has one too.", "What a shell has below the lowest energy that is counted, as in the 2s bands of N, O and F, is left out, so its count can be short.", "In our tests against measurement (in arXiv:1505.05245 and arXiv:2007.11150), r²SCAN put the d states of Zn and Cd 1.6 to 3.2 eV too high.", "Energies are from the valence-band top, and states are counted down to −12 eV, or −17 for Zn 3d and Sn 5s. A shell may have gaps between its marks, so its centre is a mean and needn't be a level. Weight in a distant band can pull a mark far out, and the centre too.", "The U lowers the filled states of the shell that it acts on and raises the empty ones, so these figures depend on its size.", "The shares of the highest filled and the lowest empty state are means over any states that are degenerate with them. Those within 0.3 eV can differ, since a flatter band nearby can outweigh that state.", "The rest of the states lies in shells that aren't named, such as most elements' outer s, or in no orbital, as between the atoms. At the lowest empty state it is so large that the named shells are a poor description. Most metals' empty p shells aren't projected on, so their neighbours' counts and shares take in part of that weight.", "These states are calculated without spin–orbit coupling, which would split Sn 5p.", "The remaining notes are on the crystal's structure and ground state.", "In our tests on five chlorides and bromides, the gap in r²SCAN with a U was up to 1.5 eV too narrow. We have tested no fluoride, whose gap may be several eV too narrow.", "r²SCAN+U can choose the wrong magnetic order, or give one to a crystal that really has none."], "caution": "The crystal's structure or ground state is in some doubt; see the notes after the results.", "structure": {"cell": {"a": 5.347, "b": 9.553, "c": 5.071, "beta": 90.33}, "sites": [["Zn", "2a", 0, 0, 0], ["Fe", "2a", 0, 0.6714, 0], ["Sn", "2b", 0, 0.3464, 0.5], ["F", "4c", 0.1396, 0.8428, 0.7823], ["F", "4c", 0.1766, 0.5092, 0.7669], ["F", "4c", 0.1854, 0.1474, 0.7973]], "relaxed_in": "r²SCAN+U (U = 2.5 eV on Fe)", "starting_structure": "a calculated one from the Alexandria database"}, "values": {"filled_shells": {"Zn 3d": {"electrons_per_atom": 10.0, "centre_eV": -5.44, "lower_mark_eV": -7.0, "upper_mark_eV": -3.4}, "Fe 3d": {"electrons_per_atom": 6.1, "centre_eV": -3.24, "lower_mark_eV": -6.5, "upper_mark_eV": -0.3}, "Sn 5s": {"electrons_per_atom": 1.9, "centre_eV": -4.12, "lower_mark_eV": -8.1, "upper_mark_eV": -1.2}, "Sn 5p": {"electrons_per_atom": 0.7, "centre_eV": -5.61, "lower_mark_eV": -7.1, "upper_mark_eV": -2.7}, "F 2p": {"electrons_per_atom": 5.7, "centre_eV": -5.24, "lower_mark_eV": -7.1, "upper_mark_eV": -3.3}}, "shares_within_0.3_eV_of_the_valence_band_top_percent": {"Fe 3d": 93, "F 2p": 5, "the rest": 1}, "shares_within_0.3_eV_of_the_conduction_band_bottom_percent": {"Sn 5p": 53, "F 2p": 8, "Fe 3d": 2, "Sn 5s": 1, "the rest": 37}, "shares_of_the_highest_filled_state_percent": {"Fe 3d": 88, "F 2p": 9, "Sn 5s": 3, "the rest": 1}, "shares_of_the_lowest_empty_state_percent": {"Sn 5p": 53, "F 2p": 7, "the rest": 40}, "other_spins_edge_below_the_valence_band_top_eV": 0.8, "other_spins_edge_above_the_conduction_band_bottom_eV": 0.11, "top_and_bottom_have_opposite_spins": true}, "ground_state": {"method": "r²SCAN+U", "program": "our DFT code", "energy_above_hull_meV_per_atom": 59, "magnetic_order": "ferromagnetic", "kind_of_order_is_decided_in_this_method": false}, "notes_on_the_results": {"notes": ["The remaining notes are on the crystal's structure and ground state.", "The magnetic order is undecided, since the lowest states are too close to rank with confidence.", "The gap depends on the order: in r²SCAN+U and on the same k-points, another state, with opposed spins and no net moment, has a gap that is 0.09 eV wider.", "The electrons with a U may settle in several states, and this is the lowest that a search found in this cell."]}, "run_times": {"this_property": ["Our DFT code, r²SCAN+U single point with density of states (9 atoms, 180 k-points, 1,584-point k-mesh for the density of states, spin-polarised): 63 s on 16 vCPUs (AMD EPYC)."]}}